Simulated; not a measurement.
{"property": "hyperfine couplings of a paramagnetic defect, as ESR and ENDOR would see them", "host": "α-quartz SiO₂", "formula": "SiO2", "defect": "an interstitial O next to an interstitial O", "symbol": "O_i–O_i", "charge": 0, "spin_S": "1", "method": "Every coupling is calculated by DFT, and not measured, in the plane-wave PAW program VASP 6.6.1 (a patched build), with the tensors as in Szász, Hornos, Marsman and Gali (Phys. Rev. B 88, 075202). Each is under its method's name: the screened hybrid HSE06; DD-PBE0, an unscreened hybrid with a share of 1/ε∞ = 0.417 of exact exchange (with ε∞ from r²SCAN in our DFT code); the meta-GGA r²SCAN; or the GGA PBEsol. With less exact exchange a trapped carrier tends to spread further. The cell has 144 sites, on r²SCAN's lattice from our DFT code, with the Γ point alone, a cutoff of 400 eV and the PAW files O and Si_GW. The starting structure and the spin came from an earlier search over sites, shapes and spins, in r²SCAN and HSE06 in our DFT code. HSE06 relaxed it at that spin, aiming at forces under 0.05 eV/Å. Each method was then made self-consistent at that one structure and spin, from HSE06's orbitals. The contact term includes VASP's perturbative term for the core's polarisation at O, which VASP finds with a GGA's potential in every method. It leaves out the frozen core's polarisation at Si. The calculation is scalar-relativistic, with no spin–orbit coupling, and so has no g shift and no orbital term. It has no vibrations either. Nuclear spins, moments and abundances are from EasySpin's table, after Stone (IAEA INDC(NDS)-0658 and 0650).", "lab_check": "For nuclei other than transition-metal guests' own, the method passed its check against 73 measured couplings of 45 centres: HSE06's median error in a coupling's size was 7%, with 65 within 30%. DD-PBE0's was 7%, r²SCAN's 10% and PBEsol's 19%. HSE06's median error in 16 measured quadrupole couplings' sizes was 8%, and 58 of 71 centres had the point group of their source's model. Signs weren't checked, and many of the measured values were read from abstracts or from others' tables. Another 8 measured centres have no finished calculation.", "known_error": "In tests in HSE06 on a few centres, the largest coupling of the atom with the most spin changed by up to 7% in a cell twice as large (5 centres, in SiC, AlN, Si₃N₄ and HfO₂), by up to 3% with a higher cutoff and finer grids (9 centres), and by under 1% when relaxed further (10). In the first two of those tests, weaker couplings changed by up to 11% and 6%. All of those were at the Γ point. For five more centres in smaller cells of InGaZnO₄, In₂O₃ and ZnO, three of them at a mean-value point, the higher cutoff and finer grids changed none by over 4%. In narrower gaps the spin reaches further, and the errors are larger: for Se⁺ in Si, in PBEsol, 512 sites on a mesh changed the nearest Si's coupling by about 20%, and a weaker one by over a factor of two. Each PAW file was tested on a few small radicals or free ions, against all-electron X2C in PySCF in the same functional, with the coupling's operator by our own code. Each isotope below has VASP's error in a for the worst test with s-like spin, and for the worst with pure p or d spin, whose a comes from polarisation alone, where there was such a test. Those errors are percentages of the all-electron HSE06 value, and a positive one lies on the side away from zero. With p or d spin, much of r²SCAN's and PBEsol's difference from HSE06 in a is this error in the core's treatment, so b and the atoms' spins compare the functionals more fairly. The field gradients weren't tested in that way. Quadrupole couplings of B, Zn, Ga, Ge and In may be somewhat off. Searching 61 defects again, with three times the random moves, found a lower state at 7 of their 183 stable charges (4%).", "definitions": "Couplings are for H = S·A·I, with the state's whole spin S, and include the sign of the isotope's magnetic moment. The isotropic part a is the contact term. The axial part b is half of the dipolar principal value of largest size, so an axial tensor has a + 2b along its axis and a − b across it. At g = 2, 28.0 MHz splits a line by 1 mT. Vzz is the electric field gradient's principal value of largest size, and η is |Vxx − Vyy|/|Vzz|. In the methods other than HSE06, b and Vzz are from the principal values whose axes lie nearest to HSE06's. An atom's spin is the net spin, in electrons, of all the space that is nearer to it than to any other atom, so a vacancy's is shared among its neighbours. The parts by angular momentum are those within its PAW sphere, which misses much of a diffuse orbital and can take in some of a neighbour's. Places are in Å from the defect's middle. They and the axes are in the Cartesian frame of the primitive cell below. A small v is a vacancy.", "structure_in_HSE06": {"in_words": "One O lies between the sites, with 1 O at 1.20 Å. One O lies between the sites, with 1 O at 1.20 Å. Those two atoms are 1.20 Å apart.", "atoms_as_element_x_y_z_spin": ["O 0.22 0.39 0.40 1.00", "O -0.22 -0.39 -0.40 0.93", "O 2.29 -0.47 -0.63 0.00"]}, "spin_on_all_atoms_by_element": {"HSE06": {"O": 2.0, "Si": 0.0}, "DD-PBE0": {"O": 2.0, "Si": 0.0}, "r²SCAN": {"O": 2.0, "Si": 0.0}, "PBEsol": {"O": 1.99, "Si": 0.01}}, "isotopes": {"¹⁷O": {"I": "5/2", "γ/2π_MHz/T": -5.774, "Q_barn": -0.0256, "natural_abundance_percent": 0.038, "tests_on_radicals": {"with s-like spin": {"all_electron_a_in_HSE06_MHz": -275, "VASP's_error_percent": {"HSE06": 3, "r²SCAN": 15, "PBEsol": 6}}, "with pure p spin": {"all_electron_a_in_HSE06_MHz": -58.8, "VASP's_error_percent": {"HSE06": 5, "r²SCAN": 69, "PBEsol": 19}}, "VASP's_error_in_b_in_HSE06_percent": 2}}, "²⁹Si": {"I": "1/2", "γ/2π_MHz/T": -8.465, "natural_abundance_percent": 4.6832, "tests_on_radicals": {"with s-like spin": {"all_electron_a_in_HSE06_MHz": -416, "VASP's_error_percent": {"HSE06": 1, "r²SCAN": -5, "PBEsol": 2}}, "with pure p spin": {"all_electron_a_in_HSE06_MHz": -145, "VASP's_error_percent": {"HSE06": 3, "r²SCAN": -15, "PBEsol": 8}}, "VASP's_error_in_b_in_HSE06_percent": -1}}}, "about_the_shells": "No symmetry was imposed on the runs. The approximate point group has those of the crystal's operations that keep the nearby atoms within 0.07 Å (0.2 Å in a flexible network, if its bonds match), and the main spins and their couplings within 15%, in HSE06 or on a mesh if one was run. Spins and tensors are averaged over it, since the supercell and its k-point often have less symmetry than the defect. Where they split like nuclei by more than that, the group found is too low. A shell is the nuclei of one element that lie about as far from the defect's middle and whose principal values match within about 5% of the largest, by symmetry or by chance. Its values are their mean, and its place, neighbours and axis are those of one of them. Only the defect's own atoms, those with the most spin and the most strongly coupled are given, and none that lies nearly as close to the defect's image in the next cell. The values are for one frozen structure, whose spin can be gathered on fewer atoms than ESR finds. A real centre that hops or tunnels between like distortions shows their average, and one on another of the host's sites may differ.", "approximate_point_group": "C1", "shells": [{"nucleus": "¹⁷O", "count": 1, "role": "the defect's own and the one with the most spin in HSE06", "place_Å": "0.22 0.39 0.40", "neighbours": "1 O at 1.20 Å", "spin_on_each_atom": {"HSE06": 0.998, "DD-PBE0": 1.011, "r²SCAN": 0.988, "PBEsol": 0.969}, "spin_in_its_sphere_in_HSE06": {"s": 0.014, "p": 0.83}, "isotropic_a_MHz": {"HSE06": -34.9, "DD-PBE0": -50.8, "r²SCAN": -52.3}, "core's_part_of_a_in_HSE06_MHz": 76.4, "axial_b_MHz": {"HSE06": 47.2, "DD-PBE0": 48.7, "r²SCAN": 46.8, "PBEsol": 44.1}, "principal_values_in_HSE06_MHz": [-86.5, -77.8, 59.5], "axis_of_b_in_HSE06": "0.35 0.65 0.68", "quadrupole_coupling_eQVzz/h_MHz": {"HSE06": -8.42, "DD-PBE0": -8.31, "r²SCAN": -8.72, "PBEsol": -8.46}, "η_in_HSE06": 0.06}, {"nucleus": "¹⁷O", "count": 1, "role": "the defect's own", "place_Å": "-0.22 -0.39 -0.40", "from_the_nearest_atom_with_the_most_spin_Å": 1.2, "neighbours": "1 O at 1.20 Å", "spin_on_each_atom": {"HSE06": 0.93, "DD-PBE0": 0.936, "r²SCAN": 0.921, "PBEsol": 0.909}, "spin_in_its_sphere_in_HSE06": {"s": 0.013, "p": 0.768}, "isotropic_a_MHz": {"HSE06": -33.5, "DD-PBE0": -48.5, "r²SCAN": -49.5}, "core's_part_of_a_in_HSE06_MHz": 70.9, "axial_b_MHz": {"HSE06": 43.9, "DD-PBE0": 45.1, "r²SCAN": 43.6, "PBEsol": 41.2}, "principal_values_in_HSE06_MHz": [-84.5, -70.4, 54.4], "axis_of_b_in_HSE06": "0.35 0.65 0.67", "quadrupole_coupling_eQVzz/h_MHz": {"HSE06": -8.78, "DD-PBE0": -8.81, "r²SCAN": -9.02, "PBEsol": -8.63}, "η_in_HSE06": 0.12}, {"nucleus": "¹⁷O", "count": 1, "place_Å": "2.08 1.86 0.81", "from_the_nearest_atom_with_the_most_spin_Å": 2.41, "neighbours": "2 Si at 1.61 to 1.62 Å", "spin_on_each_atom": {"HSE06": 0.013, "DD-PBE0": 0.01, "r²SCAN": 0.016, "PBEsol": 0.019}, "spin_in_its_sphere_in_HSE06": {"s": 0.001, "p": 0.01}, "isotropic_a_MHz": {"HSE06": -3.13, "DD-PBE0": -2.92, "r²SCAN": -3.71, "PBEsol": -3.5}, "core's_part_of_a_in_HSE06_MHz": 0.8, "axial_b_MHz": {"HSE06": -1.26, "DD-PBE0": -1.13, "r²SCAN": -1.46, "PBEsol": -1.58}, "principal_values_in_HSE06_MHz": [-5.65, -2.13, -1.61], "axis_of_b_in_HSE06": "0.74 0.61 0.29", "quadrupole_coupling_eQVzz/h_MHz": {"HSE06": -6.02, "DD-PBE0": -6.13, "r²SCAN": -5.76, "PBEsol": -5.66}, "η_in_HSE06": 0.14}, {"nucleus": "¹⁷O", "count": 1, "place_Å": "0.67 -1.13 -2.69", "from_the_nearest_atom_with_the_most_spin_Å": 3.48, "neighbours": "2 Si at 1.62 to 1.63 Å", "spin_on_each_atom": {"HSE06": 0.013, "DD-PBE0": 0.01, "r²SCAN": 0.016, "PBEsol": 0.019}, "spin_in_its_sphere_in_HSE06": {"s": 0.001, "p": 0.01}, "isotropic_a_MHz": {"HSE06": -1.97, "DD-PBE0": -1.94, "r²SCAN": -2.46, "PBEsol": -2.01}, "core's_part_of_a_in_HSE06_MHz": 0.87, "axial_b_MHz": {"HSE06": -1.39, "DD-PBE0": -1.22, "r²SCAN": -1.64, "PBEsol": -1.8}, "principal_values_in_HSE06_MHz": [-4.74, -0.66, -0.51], "axis_of_b_in_HSE06": "-0.31 0.39 0.87", "quadrupole_coupling_eQVzz/h_MHz": {"HSE06": -5.82, "DD-PBE0": -5.92, "r²SCAN": -5.57, "PBEsol": -5.48}, "η_in_HSE06": 0.23}, {"nucleus": "¹⁷O", "count": 1, "place_Å": "-0.95 -2.53 0.99", "from_the_nearest_atom_with_the_most_spin_Å": 3.2, "neighbours": "2 Si at 1.61 to 1.62 Å", "spin_on_each_atom": {"HSE06": 0.007, "DD-PBE0": 0.006, "r²SCAN": 0.009, "PBEsol": 0.011}, "spin_in_its_sphere_in_HSE06": {"p": 0.006}, "isotropic_a_MHz": {"HSE06": -1.22, "DD-PBE0": -1.17, "r²SCAN": -1.6, "PBEsol": -1.28}, "core's_part_of_a_in_HSE06_MHz": 0.48, "axial_b_MHz": {"HSE06": -0.97, "DD-PBE0": -0.88, "r²SCAN": -1.13, "PBEsol": -1.21}, "principal_values_in_HSE06_MHz": [-3.17, -0.3, -0.2], "axis_of_b_in_HSE06": "0.24 0.78 -0.58", "quadrupole_coupling_eQVzz/h_MHz": {"HSE06": -5.59, "DD-PBE0": -5.69, "r²SCAN": -5.34, "PBEsol": -5.29}, "η_in_HSE06": 0.19}, {"nucleus": "¹⁷O", "count": 1, "place_Å": "2.29 -0.47 -0.63", "from_the_nearest_atom_with_the_most_spin_Å": 2.47, "neighbours": "2 Si at 1.60 to 1.61 Å", "spin_on_each_atom": {"HSE06": 0.001, "DD-PBE0": 0.0, "r²SCAN": 0.002, "PBEsol": 0.004}, "spin_in_its_sphere_in_HSE06": {"s": -0.001}, "isotropic_a_MHz": {"HSE06": 2.35, "DD-PBE0": 2.86, "r²SCAN": 2.17, "PBEsol": 1.73}, "core's_part_of_a_in_HSE06_MHz": 0.01, "axial_b_MHz": {"HSE06": 0.38, "DD-PBE0": 0.36, "r²SCAN": 0.39, "PBEsol": 0.41}, "principal_values_in_HSE06_MHz": [3.1, 2.3, 1.64], "quadrupole_coupling_eQVzz/h_MHz": {"HSE06": -6.42, "DD-PBE0": -6.51, "r²SCAN": -6.18, "PBEsol": -6.09}, "η_in_HSE06": 0.19}, {"nucleus": "¹⁷O", "count": 1, "place_Å": "0.35 -1.08 2.75", "from_the_nearest_atom_with_the_most_spin_Å": 2.78, "neighbours": "2 Si at 1.62 Å", "spin_on_each_atom": {"HSE06": 0.004, "DD-PBE0": 0.003, "r²SCAN": 0.006, "PBEsol": 0.007}, "spin_in_its_sphere_in_HSE06": {"p": 0.003}, "isotropic_a_MHz": {"HSE06": -1.59, "DD-PBE0": -1.31, "r²SCAN": -2.09, "PBEsol": -2.15}, "core's_part_of_a_in_HSE06_MHz": 0.25, "axial_b_MHz": {"HSE06": -0.65, "DD-PBE0": -0.59, "r²SCAN": -0.74, "PBEsol": -0.79}, "principal_values_in_HSE06_MHz": [-2.89, -1.01, -0.89], "axis_of_b_in_HSE06": "-0.07 -0.56 0.82", "quadrupole_coupling_eQVzz/h_MHz": {"HSE06": -5.64, "DD-PBE0": -5.73, "r²SCAN": -5.4, "PBEsol": -5.35}, "η_in_HSE06": 0.2}, {"nucleus": "²⁹Si", "count": 1, "place_Å": "3.01 0.66 0.24", "from_the_nearest_atom_with_the_most_spin_Å": 2.82, "neighbours": "4 O at 1.60 to 1.62 Å", "spin_on_each_atom": {"HSE06": 0.0, "DD-PBE0": 0.0, "r²SCAN": 0.0, "PBEsol": 0.001}, "isotropic_a_MHz": {"HSE06": -0.52, "DD-PBE0": -0.51, "r²SCAN": -0.59, "PBEsol": -0.58}, "axial_b_MHz": {"HSE06": -0.49, "DD-PBE0": -0.5, "r²SCAN": -0.49, "PBEsol": -0.49}, "principal_values_in_HSE06_MHz": [-1.51, -0.07, 0.02], "axis_of_b_in_HSE06": "0.98 0.19 0.05"}], "zero_field_splitting": {"about": "It's for H = D(Sz² − S(S+1)/3) + E(Sx² − Sy²), and has only the electrons' magnetic dipole interaction, in one spin-polarised determinant. That leaves out spin–orbit coupling, which matters beside heavier atoms, or where two spins share one atom or a diatomic. It isn't corrected for spin contamination, which can change it by tens of per cent. A D or an E under about 150 MHz can be wholly the supercell's, and where E is near D/3, D's sign means little. Unless symmetry makes it zero, a small E beside a large D is rough, and is given only as a bound. It missed its check against 8 measured centres in diamond, SiC and h-BN: HSE06's median error in D's size was 42%, with 6 too large, and PBEsol's was 23%.", "D_MHz": {"HSE06": 57814, "DD-PBE0": 61476, "r²SCAN": 57609, "PBEsol": 50273}, "size_of_E_MHz": {"HSE06": "under 480", "DD-PBE0": "under 520", "r²SCAN": "under 460", "PBEsol": "under 410"}, "axis_in_HSE06": "0.35 0.65 0.67"}, "agreement_between_methods": {"about": "Each is against HSE06. The overlap is 1 − Σ|s − s′|/Σ(|s| + |s′|) over all atoms, and is 1 where their spins are the same. The counts and the mean are over the shells above that have a principal value of 5 MHz or more in HSE06, and the mean is of the changes' sizes, in the principal value whose axis lies nearest to that of HSE06's largest.", "DD-PBE0": {"overlap_of_the_atoms'_spins": 0.99, "shells_with_the_same_sign_of_a": "3 of 3", "same_strongest_shell": true, "mean_change_in_the_largest_principal_value_percent": 17}, "r²SCAN": {"overlap_of_the_atoms'_spins": 0.99, "shells_with_the_same_sign_of_a": "3 of 3", "same_strongest_shell": true, "mean_change_in_the_largest_principal_value_percent": 18}, "PBEsol": {"overlap_of_the_atoms'_spins": 0.98, "shells_with_the_same_sign_of_a": "3 of 3", "same_strongest_shell": true, "mean_change_in_the_largest_principal_value_percent": 27}}, "host_crystal": {"space_group": "P3_221", "primitive_cell_Å": ["4.9192 0.0000 0.0000", "-2.4596 4.2602 0.0000", "0.0000 0.0000 5.4160"], "supercell_matrix": [[-2, 1, 0], [-2, -3, 0], [2, 1, 2]], "nearest_image_Å": 13}, "run_times": ["a rough start in PBEsol or PBEsol+U, an HSE06 relaxation, and the couplings in HSE06 and then in the three other methods, in VASP (146 atoms): 7,753 s on 16 vCPUs (AMD EPYC)."]}